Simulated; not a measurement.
{"formula": "ZrCo6Zn6", "space_group": "Immm", "property": "orbital make-up of the electronic states", "method": {"name": "r²SCAN, with Löwdin's projections of the states", "program": "our DFT code", "known_error": "In our tests on 61 crystals, our DFT code and VASP agreed within 0.05 eV on a centre and 1 point on a share nine times in ten, but another choice of orbitals often changes a share by 10 to 60% of itself, and typically moves a centre by 0.1 eV, or by 0.3 for an early metal's d and 0.7 for a metal's p."}, "notes": ["Our DFT code projects the states on free atoms' orbitals, made orthogonal by Löwdin's method, and our own script averages over energy, so counts and shares are approximate.", "A shell's centre is the mean energy of the middle 80% of its filled states, over all its element's atoms, and its marks are the means around their 10% and 90% points. Its count includes its share of the bonds, so a formally empty shell has one too.", "In our tests against measurement (in arXiv:1505.05245 and arXiv:2007.11150), r²SCAN put the d states of Zn and Cd 1.6 to 3.2 eV too high.", "Energies are from the Fermi level, and states are counted down to −12 eV, or −17 for Zr 4d and Zn 3d. A shell may have gaps between its marks, so its centre is a mean and needn't be a level. Weight in a distant band can pull a mark far out, and the centre too.", "Densities of states are of both spins, and are converged to about 5%, except beside narrow peaks and in dips. Those at the Fermi level are averaged over about 0.1 eV, so beside a steep edge they take in its tail.", "The rest of the states lies in shells that aren't named, such as most elements' outer s, or in no orbital, as between the atoms. Most metals' empty p shells aren't projected on, so their neighbours' counts and shares take in part of that weight.", "The remaining notes are on the crystal's structure and ground state.", "r²SCAN puts the magnetic metals Cr, Fe and Co too low in energy beside many of their compounds, so one that has been made can seem unstable, most of all where that element is among its competing phases.", "r²SCAN can give a metal moments that are too large, or that the real one lacks, and can choose the wrong order."], "structure": {"cell": {"a": 4.816, "b": 8.381, "c": 8.453}, "sites": [["Zr", "2a", 0, 0, 0], ["Co", "4j", 0.5, 0, 0.2341], ["Co", "8k", 0.25, 0.25, 0.25], ["Zn", "4g", 0, 0.3473, 0], ["Zn", "4h", 0, 0.3053, 0.5], ["Zn", "4i", 0, 0, 0.3356]], "relaxed_in": "r²SCAN", "starting_structure": "a calculated one from the Alexandria database"}, "values": {"filled_shells": {"Zr 4d": {"electrons_per_atom": 3.5, "centre_eV": -2.35, "lower_mark_eV": -6.0, "upper_mark_eV": -0.4}, "Co 3d": {"electrons_per_atom": 7.9, "centre_eV": -2.59, "lower_mark_eV": -4.5, "upper_mark_eV": -1.0}, "Zn 3d": {"electrons_per_atom": 10.0, "centre_eV": -7.51, "lower_mark_eV": -7.9, "upper_mark_eV": -7.0}}, "states_at_the_fermi_level_per_eV_per_atom": 0.39, "mean_states_per_eV_per_atom_in_ranges_from_the_fermi_level": {"−1.5 to 0 eV": 0.67, "−0.3 to 0 eV": 0.42, "0 to 0.3 eV": 0.54, "0 to 1.5 eV": 0.75}, "shares_at_the_fermi_level_percent": {"Co 3d": 46, "Zr 4d": 19, "Zn 3d": 1, "the rest": 33}, "states_at_the_fermi_level_per_eV_per_atom_of_its_element": {"Zr 4d": 0.99, "Co 3d": 0.39, "Zn 3d": 0.009}}, "ground_state": {"method": "r²SCAN", "program": "our DFT code", "energy_above_hull_meV_per_atom": 19, "magnetic_order": "ferromagnetic"}, "notes_on_the_results": {"notes": ["Within 1.5 eV of the Fermi level the density of states, per eV and atom and averaged over about 0.1 eV, is highest (1.21) at +1.15 eV. It stays above half of that from +0.18 to +1.48 eV. Within 1.5 eV of the Fermi level it is lowest (0.39) at −0.05 eV."]}, "run_times": {"this_property": ["Our DFT code, r²SCAN single point with density of states (13 atoms, 9×9×9 k-mesh, 16×16×16 k-mesh for the density of states, spin-polarised): 4.8 min on 16 vCPUs (Intel Xeon)."]}}